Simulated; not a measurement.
{"material": "Fm-3m Co₂FeAl(111) on Pnma ZrPtGe(001)", "family": "joints between two conductors", "design": {"substrate": "ZrPtGe", "film": "Co2FeAl", "fit": 1}, "method": "One abrupt interface between two stoichiometric slabs in vacuum, at 0 K, with the film strained to the substrate. Indices are on the axes of each space group's standard setting. Each crystal was relaxed beforehand in r²SCAN+rVV10 in VASP. The learned potential PET-MAD ranked its faces and endings, and with D3 chose the arrangement, and but for magnetic metals and some other magnets set the film's thinning and inner displacements and each slab's far face, which DFT holds as they are. r²SCAN+rVV10 in our DFT code (PAW, 480 eV, dipole correction) relaxed up to 6 Å on each side of the interface, and the same atoms of each slab alone, for up to three pairs of endings. The values are those of the pair with the highest work of separation less the cost of its two cuts, which is the potential's less what the bare slabs gain in DFT.", "check_against_measurements": {"summary": "The works were compared with published values for 30 pairs. The 6 pairs of solid elements, whose values rest on estimated surface energies, were 0.27 J/m² off (root mean square), but the 24 of a metal on a carbide, nitride or boride, mostly measured as liquid drops and then raised by 28% (the median by which the solid metals' calculated surface energies exceed their liquids' measured surface tensions), were 1.3 J/m² too high on average, and their differences hardly beat predicting none (1.15 against 1.26 J/m²). The work functions of 41 faces, nearly all of elements, were 0.31 eV off, and 0.11 eV too low on average. Works between other compounds, and the distance, are unchecked. About a fifth of the library was added after this comparison: most of its magnets, ordered alloys and semimetals, every crystal of over 24 atoms, and those with Pr, Nd or a noble gas.", "properties": {"work of separation": {"bar": "missed, with an error in a change of 1.18 J/m², against a bar of 0.45 and 1.44 for predicting no change", "least_change_taken_as_resolved": "1.45 J/m²"}, "contact potential": {"bar": "missed, with an error in a change of 0.41 eV, against a bar of 0.30 and 0.82 for predicting no change", "least_change_taken_as_resolved": "0.45 eV"}}}, "warnings": ["Nothing tests how far the two crystals would react in time, or whether this interface could be grown. Other faces, endings or oxygen contents can give very different values."], "substrate": {"formula": "ZrPtGe", "space_group": "Pnma", "lattice_lengths_A": [6.677, 3.977, 7.685], "face": "(001)", "cells_in_the_ending": 1, "outer_planes_before_relaxing": "Pt, Ge at 0.4 Å, Zr at 0.9 Å, Zr at 1.9 Å", "on_the_relaxed_bare_face": "each element's outermost atom lies at a depth of 0.0 Å for Pt, 0.0 Å for Ge and 0.7 Å for Zr", "bare_work_function_eV": 4.51}, "film": {"formula": "Co2FeAl", "space_group": "Fm-3m", "lattice_lengths_A": [5.644, 5.644, 5.644], "face": "(111)", "cells_in_the_ending": 1, "outer_planes_before_relaxing": "Co, Fe at 0.8 Å, Co at 1.6 Å, Al at 2.4 Å", "on_the_relaxed_bare_face": "each element's outermost atom lies at a depth of 0.0 Å for Co, 0.9 Å for Fe and 2.4 Å for Al", "note": "The lattice lengths are the unstrained crystal's, and the bare levels the strained film's.", "bare_work_function_eV": 3.97}, "fit": "2 cells of Co₂FeAl(111) on 1 of ZrPtGe(001), with [10-1] along [010], in 26.6 Å² and 50 atoms; the film is strained by −0.3% and −3.4% in the plane and +2.1% along its normal", "values": {"work_of_separation_J_per_m2": 4.69, "shortest_distance_across_A": 2.41, "contact_potential_eV": -0.55}, "standard_errors": {"work_of_separation_J_per_m2": 0.06, "contact_potential_eV": 0.13, "shortest_distance_across_A": 0.01}, "definitions": {"work_of_separation_J_per_m2": "The energy to part the interface into two relaxed slabs, with the film still strained.", "shortest_distance_across_A": "The shortest distance between an atom of the substrate and one of the film.", "contact_potential_eV": "The film's work function less the substrate's, on the bare faces that join.", "standard_errors": "Rough allowances for tied endings, a field in a slab, charge in r²SCAN's bands or a semimetal's gap on the k-mesh. They aren't statistical, and leave out the method's own error."}, "search": ["the learned potential PET-MAD, with D3's dispersion, relaxed 126 placings of 9 pairs of endings, and has a work of separation of 4.89 J/m² for this one", "ZrPtGe ends, before relaxing and in one cell of its face, in Pt, Ge at 0.4 Å, Zr at 0.9 Å, Zr at 1.9 Å", "Co₂FeAl ends, before relaxing and in one cell of its face, in Co, Fe at 0.8 Å, Co at 1.6 Å, Al at 2.4 Å", "the potential has no spin, and was given Ni in place of Co and Cr in place of Fe", "in the search, ferromagnetic Co₂FeAl kept its bulk's structure throughout"], "other_endings": ["in the same DFT with ZrPtGe ending in Pt, Pt at 1.0 Å, Ge at 1.4 Å, Zr at 1.9 Å, which ranks 0.16 J/m² behind: contact potential −0.77 eV and work of separation 4.58 J/m², with a bare work function of 4.73 eV for ZrPtGe and Co–Ge nearest across (its joined cell's furthest atom, of Co, moved 1.48 Å; less sure, for a rearranged joined cell and the start of a reaction or of mixing)", "in the same DFT with Co₂FeAl ending in Fe, Co at 0.8 Å, Al at 1.6 Å, Co at 2.4 Å, which ranks 0.39 J/m² behind: contact potential −0.29 eV and work of separation 4.58 J/m², with a bare work function of 4.22 eV for Co₂FeAl and Co–Ge nearest across (its joined cell's furthest atom, of Fe, moved 0.25 Å)", "another pair of endings ties with the first, in this ranking or in the potential's alone, so its values could have come first"], "bonding": "shortest distance across 2.41 Å (Fe–Ge, the film's atom first); contacts within 1.17 times their covalent radii and 0.7 Å of both atoms' shortest: Fe–Ge 3.8 per nm² at 2.41 Å, Co–Pt 15.1 per nm² at 2.47–2.64 Å, Co–Ge 11.3 per nm² at 2.49–2.65 Å, Co–Zr 11.3 per nm² at 2.75–2.87 Å, Fe–Zr 3.8 per nm² at 2.85 Å, Fe–Pt 11.3 per nm² at 2.86–3.09 Å", "structure": {"cell_A": [[3.977, 0.0, 0.0], [0.0, 6.677, 0.0], [0.0, 0.0, 38.4]], "symbols": "Pt Ge Zr Zr Ge Pt Pt Ge Zr Zr Ge Pt Pt Ge Zr Zr Ge Pt Al Co Fe Co Al Co Fe Co Al Co Fe Co Al Co Fe Co Al Co Fe Co Al Co Fe Co Al Co Fe Co Al Co Fe Co", "substrate_atoms": 18, "positions_from_the_learned_potential_A": [[0.99, 5.77, 7.31], [0.99, 1.69, 7.32], [2.98, 3.51, 7.98], [2.98, 0.28, 8.87], [0.99, 4.92, 9.57], [0.99, 2.35, 9.9], [2.98, 4.28, 10.91], [2.98, 1.7, 11.33], [0.99, 6.5, 11.81], [0.99, 3.16, 12.85], [2.98, 5.04, 13.32], [2.98, 0.95, 13.74], [1.0, 5.72, 14.73], [0.99, 1.6, 15.13], [2.98, 3.5, 15.65], [2.98, 0.25, 16.8], [0.98, 4.89, 17.09], [1.0, 2.35, 17.49], [1.0, 0.1, 31.09], [2.99, 5.67, 30.25], [2.99, 1.22, 29.42], [1.0, 0.1, 28.59], [2.99, 5.67, 27.76], [2.99, 1.22, 26.93], [1.0, 0.1, 26.1], [2.99, 5.67, 25.27], [2.99, 1.22, 24.44], [1.0, 0.1, 23.6], [2.99, 5.67, 22.77], [2.99, 1.22, 21.94], [1.0, 0.1, 21.11], [2.99, 5.67, 20.28], [2.99, 1.22, 19.45], [1.0, 0.1, 18.62], [2.99, 3.44, 31.09], [1.0, 2.33, 30.25], [1.0, 4.56, 29.42], [2.99, 3.44, 28.59], [1.0, 2.33, 27.76], [1.0, 4.56, 26.93], [2.99, 3.44, 26.1], [1.0, 2.33, 25.27], [1.0, 4.56, 24.44], [2.99, 3.44, 23.6], [1.0, 2.33, 22.77], [1.0, 4.56, 21.94], [2.99, 3.44, 21.11], [1.0, 2.33, 20.28], [1.0, 4.56, 19.45], [2.99, 3.44, 18.62]], "relaxed_positions_A": [[0.99, 5.77, 7.31], [0.99, 1.69, 7.32], [2.98, 3.51, 7.98], [2.98, 0.28, 8.87], [0.99, 4.92, 9.57], [0.99, 2.35, 9.9], [2.98, 4.28, 10.91], [2.98, 1.7, 11.33], [0.99, 6.5, 11.81], [0.99, 3.15, 12.85], [2.98, 5.05, 13.31], [2.98, 0.97, 13.76], [0.99, 5.68, 14.75], [0.99, 1.59, 15.15], [2.98, 3.5, 15.63], [2.98, 0.17, 16.8], [0.99, 4.88, 17.14], [0.99, 2.33, 17.53], [0.99, 0.18, 31.0], [2.98, 5.74, 30.16], [2.98, 1.29, 29.33], [0.99, 0.18, 28.5], [2.98, 5.74, 27.67], [2.98, 1.29, 26.84], [0.99, 0.18, 26.01], [2.98, 5.74, 25.18], [2.98, 1.29, 24.34], [0.99, 0.2, 23.53], [2.98, 5.78, 22.7], [2.98, 1.34, 21.87], [0.99, 0.22, 21.09], [2.98, 5.84, 20.19], [2.98, 1.41, 19.37], [0.99, 0.15, 18.7], [2.98, 3.52, 31.0], [0.99, 2.41, 30.16], [0.99, 4.63, 29.33], [2.98, 3.52, 28.5], [0.99, 2.41, 27.67], [0.99, 4.63, 26.84], [2.98, 3.52, 26.01], [0.99, 2.41, 25.18], [0.99, 4.63, 24.34], [2.98, 3.54, 23.51], [0.99, 2.43, 22.7], [0.99, 4.65, 21.9], [2.98, 3.57, 21.02], [0.99, 2.43, 20.17], [0.99, 4.68, 19.54], [2.98, 3.77, 18.49]], "largest_force_eV_per_A": 0.051}, "run_times": ["structure search with the learned potential PET-MAD and D3 (50 atoms): 187 s on 16 vCPUs (AMD EPYC).", "r²SCAN+rVV10 relaxation of a slab in our DFT code, 8 runs (18 to 50 atoms): 37 to 1,481 s each on 16 vCPUs (AMD EPYC).", "r²SCAN+rVV10 single point of a slab in our DFT code, 7 runs (18 to 50 atoms): 23 to 412 s each on 16 vCPUs (AMD EPYC, Intel Xeon)."]}